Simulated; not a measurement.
{"formula": "Ca5N2S2", "space_group": "C2/m", "property": "infrared spectrum", "method": {"name": "r²SCAN, from the harmonic vibrations at Γ and the Born charges", "program": "dft", "known_error": "In our tests of r²SCAN on 200 measured infrared and Raman lines of 41 crystals, half of the frequencies were within 1.6% and nine in ten within 7%, soft ones worst, but no intensity was compared with a measurement."}, "notes": ["By symmetry, the optical modes are 8Ag + 4Bg, seen in Raman spectra alone; and 4Au + 8Bu, seen in infrared spectra alone.", "Only a few kinds of bond are examined in naming a mode's motion, so it may also stretch others.", "The lines are at their harmonic, transverse frequencies. Stability away from Γ wasn't calculated. Intensities are areas, averaged over directions and for a mole of the formula as it's written. A relative one has the largest as 100, and is null where symmetry forbids the line. Brackets give the direction of the field that is absorbed. Only the main shares of the kinetic energy are given.", "The remaining notes are on the crystal's structure and ground state.", "The gap in r²SCAN is typically 20 to 30% too narrow, by our tests."], "caution": "Some of these results are doubtful; see the notes after them.", "values": {"infrared_active_lines": 12, "strongest_line_cm-1": 381, "its_intensity_km_per_mol": 1574, "total_intensity_km_per_mol": 6644, "highest_polar_longitudinal_frequency_cm-1": 498, "lines": [{"frequency_cm-1": 102, "symmetry": "Bu (⊥ b)", "relative_intensity": 18, "raman_active": false, "kinetic_energy": "Ca 90%"}, {"frequency_cm-1": 133, "symmetry": "Bg", "relative_intensity": null, "raman_active": true, "kinetic_energy": "Ca 83%, S 17%"}, {"frequency_cm-1": 149, "symmetry": "Ag", "relative_intensity": null, "raman_active": true, "kinetic_energy": "Ca 82%"}, {"frequency_cm-1": 160, "symmetry": "Bu (⊥ b)", "relative_intensity": 3, "raman_active": false, "kinetic_energy": "Ca 84%"}, {"frequency_cm-1": 167, "symmetry": "Au (∥ b)", "relative_intensity": 3, "raman_active": false, "kinetic_energy": "Ca 97%"}, {"frequency_cm-1": 169, "symmetry": "Ag", "relative_intensity": null, "raman_active": true, "kinetic_energy": "Ca 57%, S 41%"}, {"frequency_cm-1": 190, "symmetry": "Bu (⊥ b)", "relative_intensity": 32, "raman_active": false, "kinetic_energy": "S 60%, Ca 32%"}, {"frequency_cm-1": 198, "symmetry": "Ag", "relative_intensity": null, "raman_active": true, "kinetic_energy": "Ca 80%"}, {"frequency_cm-1": 204, "symmetry": "Au (∥ b)", "relative_intensity": 5, "raman_active": false, "kinetic_energy": "Ca 55%, S 40%"}, {"frequency_cm-1": 204, "symmetry": "Bu (⊥ b)", "relative_intensity": 8, "raman_active": false, "kinetic_energy": "Ca 94%"}, {"frequency_cm-1": 225, "symmetry": "Ag", "relative_intensity": null, "raman_active": true, "kinetic_energy": "Ca 59%, S 40%"}, {"frequency_cm-1": 229, "symmetry": "Bg", "relative_intensity": null, "raman_active": true, "kinetic_energy": "S 81%, Ca 17%"}, {"frequency_cm-1": 239, "symmetry": "Bu (⊥ b)", "relative_intensity": 89, "raman_active": false, "kinetic_energy": "S 44%, Ca 42%"}, {"frequency_cm-1": 244, "symmetry": "Au (∥ b)", "relative_intensity": 31, "raman_active": false, "kinetic_energy": "Ca 64%, S 35%"}, {"frequency_cm-1": 255, "symmetry": "Bg", "relative_intensity": null, "raman_active": true, "kinetic_energy": "Ca 87%"}, {"frequency_cm-1": 258, "symmetry": "Ag", "relative_intensity": null, "raman_active": true, "kinetic_energy": "S 55%, Ca 40%"}, {"frequency_cm-1": 284, "symmetry": "Bu (⊥ b)", "relative_intensity": 20, "raman_active": false, "kinetic_energy": "Ca 49%, N 31%, S 20%", "motion": "stretches Ca–N"}, {"frequency_cm-1": 304, "symmetry": "Ag", "relative_intensity": null, "raman_active": true, "kinetic_energy": "Ca 72%, S 28%"}, {"frequency_cm-1": 309, "symmetry": "Bu (⊥ b)", "relative_intensity": 37, "raman_active": false, "kinetic_energy": "Ca 52%, N 43%", "motion": "stretches Ca–N"}, {"frequency_cm-1": 344, "symmetry": "Ag", "relative_intensity": null, "raman_active": true, "kinetic_energy": "N 89%", "motion": "stretches Ca–N"}, {"frequency_cm-1": 378, "symmetry": "Bg", "relative_intensity": null, "raman_active": true, "kinetic_energy": "N 87%", "motion": "stretches Ca–N"}, {"frequency_cm-1": 381, "symmetry": "Au (∥ b)", "relative_intensity": 100, "raman_active": false, "kinetic_energy": "N 84%, Ca 16%", "motion": "stretches Ca–N"}, {"frequency_cm-1": 400, "symmetry": "Bu (⊥ b)", "relative_intensity": 76, "raman_active": false, "kinetic_energy": "N 76%, Ca 20%", "motion": "stretches Ca–N"}, {"frequency_cm-1": 424, "symmetry": "Ag", "relative_intensity": null, "raman_active": true, "kinetic_energy": "N 92%", "motion": "stretches Ca–N"}]}, "structure": {"cell": {"a": 13.064, "b": 4.607, "c": 7.53, "beta": 124.93}, "sites": [["Ca", "2a", 0, 0, 0], ["Ca", "4i", 0.1191, 0, 0.7338], ["Ca", "4i", 0.3518, 0, 0.6208], ["N", "4i", 0.1126, 0, 0.4173], ["S", "4i", 0.3768, 0, 0.0327]], "relaxed_in": "r²SCAN", "starting_structure": "a calculated one from the Alexandria database"}, "ground_state": {"method": "r²SCAN", "program": "dft", "energy_above_hull_meV_per_atom": 63, "magnetic_order": "none"}, "notes_on_the_results": {"notes": ["The second strongest line, at 239 cm⁻¹, is 89% as strong as the strongest, so a small error could make them change places.", "The Born charges, as means over directions and each element's atoms, are 2.14 for Ca, −3.09 for N and −2.26 for S. A line's dipole needn't follow from the mean Born charges, since their principal values run from 1.65 to 2.73 for Ca."]}, "run_times": {"this_property": ["r²SCAN DFPT Γ-point phonons, permittivity and Born charges with their ground state (9 atoms, 72 k-points, further k-points of its own for the field's response): 27 s on 16 vCPUs (AMD EPYC)."]}}